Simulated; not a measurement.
{"formula": "Sr2CoGe2O7", "space_group": "P-42_1m", "property": "refractive index and optical absorption", "method": {"name": "r²SCAN+U by independent particles, moved to HSE06's gap, without excitons, local fields, phonons or spin–orbit coupling", "program": "dft", "known_error": "We have no test on magnets, and in our tests on 54 other crystals with direct gaps over 1.2 eV, it missed the refractive index measured below the gap by 3% on average."}, "notes": ["In a magnet one shift for all transitions is crude, and those within an ion's own shell, which colour many such crystals, are missing.", "The onsets share the error of HSE06's gap. In our tests on 44 magnetic insulators of 3d metals, HSE06 missed the measured gap, mostly an edge of absorption, by 0.7 eV on average, and was usually too wide.", "The remaining notes are on the crystal's structure and ground state.", "In our tests on oxides, the gap in r²SCAN with a U missed measured ones by 0.5 eV on average, and was about as often too wide as too narrow.", "r²SCAN+U can choose the wrong magnetic order, or give one to a crystal that really has none."], "caution": "The crystal's structure or ground state is in some doubt; see the notes after the results.", "structure": {"cell": {"a": 8.182, "c": 5.328}, "sites": [["Sr", "4e", 0.1653, 0.6653, 0.4933], ["Co", "2a", 0, 0, 0], ["Ge", "4e", 0.3574, 0.8574, 0.0496], ["O", "2c", 0, 0.5, 0.8179], ["O", "4e", 0.3615, 0.8615, 0.7264], ["O", "8f", 0.0815, 0.1798, 0.7909]], "relaxed_in": "r²SCAN+U (U = 2.3 eV on Co)", "starting_structure": "a measured one from the Crystallography Open Database"}, "values": {"refractive_index_at_long_wavelengths": 1.74, "electronic_permittivity": 3.04, "refractive_index_at_589_nm": 1.77, "refractive_index_at_589_nm_by_polarisation": {"across c": 1.76, "along c": 1.79}, "birefringence_at_long_wavelengths": 0.033, "birefringence_at_589_nm": 0.032, "abbe_number": 41, "onset_of_direct_absorption_at_1_per_μm_eV": 4.46, "onset_above_band_gap_eV": 1.0, "onset_of_direct_absorption_at_10_per_μm_eV": 5.44, "direct_absorption_at_589_nm_per_μm": 0, "efficiency_of_an_ideal_solar_cell_0.5_μm_thick_by_direct_absorption_percent": 0.0}, "ground_state": {"method": "r²SCAN+U", "program": "dft", "energy_above_hull_meV_per_atom": 0, "magnetic_order": "antiferromagnetic"}, "notes_on_the_results": {"notes": ["Every transition is moved up by 0.84 eV, which makes the least direct gap 3.52 eV, as in HSE06. The band gap in HSE06 is 3.46 eV, and without phonons nothing is absorbed between the two.", "The transition across r²SCAN+U's least direct gap, at Γ, is forbidden or nearly so: its Kane energy 2|p|²/m is under 0.01 eV. The first transition at that point whose mean Kane energy is 1 eV or more lies 0.94 eV higher.", "Direct absorption that is under 1 per μm, but can still matter in a thick piece, begins at the least direct gap of 3.52 eV.", "Some polarisation reaches 1 per μm at 4.39 eV, and at 4.48 eV all of them do, a spread of 0.09 eV. By axis, it is first reached at 4.48 eV across c and 4.39 eV along c.", "Up to 11 eV, the mean ε₂, smoothed, has peaks of 2.2 at 7.8 eV and 3.1 at 9.0 eV.", "The remaining notes are on the crystal's structure and ground state.", "One compound that might be among its lowest competing phases, Co₂₉Ge₁₃O₅₆ (from the Materials Project, space group R3, with 98 atoms in its primitive cell), went uncalculated, so the energy above the hull may be too low."]}, "run_times": {"this_property": ["HSE06 single point with band energies (24 atoms, 36 k-points, bands at 3 k-points, spin-polarised): 3.7 min on 16 vCPUs (AMD EPYC).", "r²SCAN+U single point with independent-particle optics, 2 runs (24 atoms, 175 k-points, spin-polarised): 52 s (1 k-point for the optics, 69 empty bands) and 15 min (105 empty bands) on 16 vCPUs (AMD EPYC).", "Together these used 5.1 vCPU-hours."]}}